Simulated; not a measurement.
{"formula": "La4Ga2Sn5", "space_group": "P2/m", "property": "orbital make-up of the electronic states", "method": {"name": "r²SCAN, with Löwdin's projections of the states", "program": "our DFT code", "known_error": "In our tests on 61 crystals, our DFT code and VASP agreed within 0.05 eV on a centre and 1 point on a share nine times in ten, but another choice of orbitals often changes a share by 10 to 60% of itself, and typically moves a centre by 0.1 eV, or by 0.3 for an early metal's d and 0.7 for a metal's p."}, "notes": ["Our DFT code projects the states on free atoms' orbitals, made orthogonal by Löwdin's method, and our own script averages over energy, so counts and shares are approximate.", "A shell's centre is the mean energy of the middle 80% of its filled states, over all its element's atoms, and its marks are the means around their 10% and 90% points. Its count includes its share of the bonds, so a formally empty shell has one too.", "Energies are from the Fermi level, and states are counted down to −12 eV, or −17 for La 5d, Ga 4s, Ga 4p, Sn 5s and Sn 5p. A shell may have gaps between its marks, so its centre is a mean and needn't be a level. Weight in a distant band can pull a mark far out, and the centre too.", "Densities of states are of both spins, and are converged to about 5%, except beside narrow peaks and in dips. Those at the Fermi level are averaged over about 0.1 eV, so beside a steep edge they take in its tail.", "The rest of the states lies in shells that aren't named, such as most elements' outer s, or in no orbital, as between the atoms. Most metals' empty p shells aren't projected on, so their neighbours' counts and shares take in part of that weight.", "The d shell of La is wide enough to take in part of the neighbours' states, so its weight in the filled states and at the Fermi level can be too high.", "The f shell of La is empty in the free atom, so its count is mixed in from other states, and its weight in the filled states and at the Fermi level depends much on the projection.", "These states are calculated without spin–orbit coupling, which would split Sn 5p."], "structure": {"cell": {"a": 7.62, "b": 4.627, "c": 8.91, "beta": 90.34}, "sites": [["La", "2m", 0.2567, 0, 0.6093], ["La", "2m", 0.2751, 0, 0.1355], ["Ga", "2n", 0.417, 0.5, 0.3797], ["Sn", "1b", 0, 0.5, 0], ["Sn", "2n", 0.0628, 0.5, 0.3453], ["Sn", "2n", 0.3811, 0.5, 0.8698]], "relaxed_in": "r²SCAN", "starting_structure": "a calculated one from the Alexandria database"}, "values": {"filled_shells": {"La 5d": {"electrons_per_atom": 2.2, "centre_eV": -1.89, "lower_mark_eV": -6.7, "upper_mark_eV": -0.3}, "La 4f": {"electrons_per_atom": 0.1, "centre_eV": -1.44, "lower_mark_eV": -4.7, "upper_mark_eV": -0.2}, "Ga 4s": {"electrons_per_atom": 1.1, "centre_eV": -6.72, "lower_mark_eV": -9.0, "upper_mark_eV": -3.5}, "Ga 4p": {"electrons_per_atom": 2.2, "centre_eV": -2.59, "lower_mark_eV": -7.2, "upper_mark_eV": -0.7}, "Sn 5s": {"electrons_per_atom": 1.4, "centre_eV": -7.29, "lower_mark_eV": -9.1, "upper_mark_eV": -3.2}, "Sn 5p": {"electrons_per_atom": 2.6, "centre_eV": -2.36, "lower_mark_eV": -6.1, "upper_mark_eV": -0.9}}, "states_at_the_fermi_level_per_eV_per_atom": 0.3, "mean_states_per_eV_per_atom_in_ranges_from_the_fermi_level": {"−1.5 to 0 eV": 0.67, "−0.3 to 0 eV": 0.42, "0 to 0.3 eV": 0.31, "0 to 1.5 eV": 0.59}, "shares_at_the_fermi_level_percent": {"La 5d": 54, "Sn 5p": 24, "La 4f": 7, "Ga 4p": 6, "Sn 5s": 4, "Ga 4s": 1, "the rest": 4}, "states_at_the_fermi_level_per_eV_per_atom_of_its_element": {"La 5d": 0.44, "La 4f": 0.055, "Ga 4s": 0.012, "Ga 4p": 0.1, "Sn 5s": 0.028, "Sn 5p": 0.16}}, "ground_state": {"method": "r²SCAN", "program": "our DFT code", "energy_above_hull_meV_per_atom": 10, "magnetic_order": "none"}, "notes_on_the_results": {"notes": ["Within 1.5 eV of the Fermi level the density of states, per eV and atom and averaged over about 0.1 eV, is highest (1.21) at −1.35 eV. It stays above half of that from −1.98 to −0.88 eV, which reaches beyond those 1.5 eV. Within 1.5 eV of the Fermi level it is lowest (0.30) at the Fermi level."]}, "run_times": {"this_property": ["Our DFT code, r²SCAN single point with density of states (11 atoms, 160 k-points, 1,008-point k-mesh for the density of states): 56 s on 16 vCPUs (AMD EPYC)."]}}